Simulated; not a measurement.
{"film": "CuAl2", "face": "θ-CuAl₂(101)", "precursor": "Cu(acac)2", "co_reactants": ["Al(CH3)2Cl", "H2"], "abbreviations": {"Hacac": "acetylacetone (enol), C5H8O2", "acac": "acetylacetonate, C5H7O2"}, "about": "A calculated cycle of thermal atomic layer deposition (ALD), in growth on one face of the film itself, so it says nothing of nucleation on another material. Its values are calculated, and use a measurement only where they say so. The precursor and the process may never have been tried, and volatility wasn't calculated. * marks an adsorbed species, (g) a gas and (s) a solid. Formulas show which atoms are joined, and no multiple bonds.", "caveat": "In rev-vdW-DF2's tests of this slab with Cl, CO and an adatom, a finer k-mesh than the energies' moved an energy of adsorption by up to 0.03 eV (2.5%), a wider cell (where the site was the same) by 0.01 eV (1.1%), and more held layers by 0.11 eV (10.4%), where the percentages are of those energies' mean size. By rev-vdW-DF2's static energies this ending would take up more Al even at the film's Al-poor limit, so a lone fragment here binds to a face that would probably be partly covered. The film is taken to be this form of the crystal, though it may grow in another, or be amorphous.", "series": ["Thermal ALD on θ-CuAl₂(101) with Al(CH3)2Cl and then H2, in which the metal's precursor changes", "Thermal ALD on θ-CuAl₂(101) from Cu(acac)2, in which the co-reactant changes", "Thermal ALD from Cu(acac)2 and Al(CH3)2Cl and then H2, in which the film or its face changes"], "conditions": "Cu(acac)2 at 10 Pa for 2 s, then Al(CH3)2Cl at 100 Pa for 10 s, then H2 at 100 Pa for 10 s, each followed by 5 s in vacuum. Single Al(CH3)2Cl units are in equilibrium with larger molecules, which are taken to land as such units with no barrier.", "method": {"slab": "The slab was cut from the crystal at rev-vdW-DF2's lattice (a = 6.044, c = 4.870 Å), and is 6.3 Å thick, with its lowest 42% of atoms held and Al and Cu outermost. In rev-vdW-DF2 its surface energy is 20% above that of the lowest face that was tried, (001), at chemical potentials midway between those of the film's equilibria with its two neighbouring solids.", "dft": "Plane-wave PAW DFT in our DFT code. Each adsorbed fragment and each step was calculated alone on a slab about 11 to 14 Å wide. Learned potentials proposed poses and paths, and rev-vdW-DF2 gave the structures and the adsorbates' harmonic vibrations. r²SCAN+rVV10, optB88-vdW and RPBE are single points on those. optB88-vdW is close kin to rev-vdW-DF2, so their agreement shows little. RPBE has no dispersion, and can leave a molecule unbound on those structures, which acts as a false barrier to its landing, so its kinetics means little for bulky precursors.", "network": "The steps were listed by rule: the loss of each ligand, the scissions of small fragments, chosen transfers of H and of ligands, and the ways to volatile products. A step outside that list may be faster. A metal complex or silane that any of our cycles doses is taken only in the pose in which it lands, even where a step makes it on the face. Some have a form that is lower by 0.2 to about 2 eV, so such a step can be far too slow. A larger ligand breaks down only by the one or two routes that a rough search with the learned potential PET-MAD found easiest, and takes H in one order. That choice matters: for one Ru precursor, adding other cycles' carbon fragments cut the growth 7 to 600 times, and the precursor's own deposition thousands of times. The co-reactant by itself runs on all this cycle's steps, which depend on the precursor's ligands, so its own deposit, and whether growth counts as self-limited, can differ greatly between cycles on one face.", "rates": "Harmonic transition-state theory, on the adsorbates' own modes less a saddle's lowest, with those under 50 cm⁻¹ raised to that, and ideal gases with their full entropy. There's no tunnelling, and equivalent paths count once. Diffusion and a molecule's landing in its adsorbed state are assumed to have no barrier. An atom joins or leaves a solid, with no barrier, as a bare adatom. On a flat face a lone one usually lies well above the solid, so the last ligand may leave more easily at a real step or island. A metal atom can also do so with one of the face's O, as at a kink, and in a further run with one halogen. Either can give etching, which may or may not be real. Where DFT's layers of a compound film's own elements, or of Al or Zn, gather into islands, atoms also pass straight between those and the solids, which can speed etching as well as growth, though a step's values are a lone adatom's. Other atoms first have to leave theirs.", "simulation": "Our own mean-field rate equations, with 15 sites a nm² and nothing fitted to measurements, ran from the clean face for up to 100 cycles. Residues can go on building up for thousands, so even a growth that isn't marked as still changing may later fall, or stop. By-products never return, one with a metal, Si or B but no C or H leaves no faster than its vapour pressure in that functional allows (where it isn't also a reactant, and the calculated solids and 100 Pa of O2 can make it up; RPBE's is often many powers of ten above the others', and can give false etching), and the face keeps its structure. In a cycle, residues stay on top and block the face, and a solid that their chemical potentials favour is only noted. The precursor was also run by itself, on the steps that all its cycles on this face share, and once more with its metal's carbides, nitrides, oxides and phosphides free to grow and one atomic layer of the film within reach. Any carbon of its own can also become graphite, with no barrier, in a third such run, and in no other. In those three its own O, and its N except on a nitride, are crowded as its other fragments are. No other solid has a surface of its own, so the model can miss the growth of an oxide that ends a real window. The cycles ended sooner only where they repeated exactly, or were very slow to integrate. Any others are marked as still changing if their deposit varied by over 5% plus 0.005 atoms a nm² in the last 30, unless they swing. A swing's mean can depend on the time steps. The metal and each calculated compound of the film's two elements can grow, with no barrier to nucleation or to mixing, though a bare metal atom reaches a compound only through its pure solid, and one atomic layer of the earlier film can react in each cycle, or in the whole of a reactant's run by itself. Many windows rest on that depth. Bare foreign adatoms that are under 1e-20 a site name no solid, unless the face also holds islands of them, or bare carbon chains.", "crowding": "A fragment's binding weakens as in DFT's layers of it, or of one with the same two or more atoms other than H, and steeply beyond the densest, which a small cell can make too sharp for a large ligand. Any other, and NH3, is raised by the layer's spreading pressure times its van der Waals footprint, and if it's volatile by at most its binding. Any attraction in DFT's layers is left out, unless single atoms gather into islands. A gas with a calculated vapour pressure counts as volatile above 1e-4 Pa, a sharp switch that can itself start or stop the growth. Only this cycle's own layers lend their curves, so another cycle on this face may crowd the same fragment differently. A molecule that may lie on top of the layer takes almost no room, so one that evaporates slowly can pile up past a layer. A metal complex's saddle is raised as its reactants are, and any other by the mean of its two sides. There are no hydrogen bonds between unlike species, so NH3 and H2O are hindered too much. In 5678 of our rev-vdW-DF2 calculations of a fragment or a saddle in a layer of another, made after this rule was chosen, the mean rise was 0.52 eV, and 0.80 eV by this rule, whose mean error was 0.50 eV (77% of the rises' mean size). 40% of those layers were of O, CO, Cl or F, and 75% on pure metals. A full layer can jam, since a step's products need their whole size in it, which can give a false lack of growth. Growth can be very sensitive to those sizes: making one residue 7% smaller cut one cycle's a hundredfold, and giving fragments that differ only in H their own sizes, in place of one, moved some onsets by over 200 K, in several functionals alike. The model also assumes that H crowds only H, that bare metal atoms crowd only each other, that a co-reactant's own O, N, halogen, Si, B, Al or Zn species crowd only each other (but for O beside a halide or oxide precursor), and that all the rest crowd each other. In DFT's layers those groups do crowd each other. The assumption stands in for a real layer's defects and for reactions on top of it, so the groups' amounts can add up to more than a real face holds. One further run has a single group. Where a layer was calculated in two cells, and its lone fragment binds more strongly in the wider one than in the narrower, that gain is left out, as is any smaller repulsion."}, "checks_against_measurements": ["This model missed our pass mark against published processes (70% of each outcome right, and temperatures within 50 K, better than guessing their median and 75% in order). So did an earlier version, whose cases guided its changes. It ran at its own doses, on flat faces, and is fitted to no case, but wasn't built blind to any. Growth counted, self-limited or not, at any temperature that the paper tried, unless one foreign solid stayed favoured. The figures are rev-vdW-DF2's. Its new cases are too few for a pass. Of 6 processes that grew the metal, it grew it in 3, but all of those are just old cases with one more dose. In 6 that grew an oxide or a nitride, it grew no metal, but nothing else either. For 7 precursors, its temperatures of decomposition were a mean 219 K from the published ones (42% of the absolute temperature; +162 K with its sign), or 120 K (23%; +40 K) if their carbon can become graphite, against 85 K for guessing their median. Many of the published ones are only upper bounds, and one is disputed. On the old cases, which are no test of the changes, it grew the metal in 19 of the 24 that did (RPBE in 4, and rev-vdW-DF2 in 2 if every adsorbate crowds every other), and wrongly in 3 of the 11 that didn't. It was off by 78 K (16%; +58 K) in 18 lowest reported temperatures of growth, against 47 K for guessing, and by 267 K (50%; +255 K) in 8 of decomposition, or 126 K (24%; +37 K) with graphite, against 86 K. Temperatures outside 50 to 650 °C count as those ends, and without graphite 9 of the 15 precursors didn't decompose below 650 °C. Most of the processes that grew the metal burn the ligands of Ru, Rh or Ir, and none confirms the model's growth from a chloride, or of a silicide or an aluminide.", "The model also missed our pass mark on published processes for Co, Cu, Ni, Pt, W and four nitrides, with no silicide or aluminide among them. They were listed beforehand, but the model was then changed after runs on closely related cycles, and a few weren't calculated. In rev-vdW-DF2 it grew the metal in 13 of 15 that did (7 if every adsorbate crowds every other, and 4 in RPBE), though two of those were only a Cu precursor's own decomposition. The count stayed at 13 until more of nitrogen's steps were added, which made it 14, but that came after these results had been seen, so the gain is no test. It grew the metal in just 2 of 12 more that had been set aside as poorer tests. It grew a conducting nitride in 2 of 10 that did, and only from 450 °C. Of 28 that gave an oxide, another nitride or nothing, it wrongly grew the conductor in 11 (4 with that crowding), and nothing in 14. With O₂ or O₃ as the only co-reactant, all 12 processes of Co, Cu, Ni and W really gave oxides, but it gave the metal in 7. It was off by a mean 122 K (23% of the absolute temperature; +89 K with its sign) in 11 lowest reported temperatures of growth, most of all on the nitrides, against 79 K for guessing their median. In 11 temperatures of decomposition, many only bounds and none on Cu or Ni, it was off by 264 K (51%; +264 K), or 135 K (26%; +84 K) with graphite, against 66 K. Those figures count as 650 °C the 2 that didn't grow below that, and the 7 that didn't decompose (1 with graphite).", "Against the tabulated enthalpies of 26 whole reactions of 12 precursors (halides, carbonyls and RuO₄), for each molecule of precursor, the mean absolute error was 1.57 eV (47% of the mean size) in rev-vdW-DF2, 1.59 (47%) in r²SCAN+rVV10, 1.94 (57%) in optB88-vdW and 1.76 (52%) in RPBE. Every one was too far uphill in every method, so the methods' spread doesn't show this error. VASP repeated three of them in all but RPBE, and was a further 0.05 to 0.36 eV uphill (2% to 13% of the error). In rev-vdW-DF2, 93 differences between them of over 0.3 eV (5.1 on average) were 15% off, and 95% had the right sign. So rev-vdW-DF2 missed our pass mark (0.5 eV and 15%). For 3 that burn two precursors' ligands, the mean absolute error was 5.53 eV (8.9% of the mean size) in rev-vdW-DF2, 4.46 (7.1%) in r²SCAN+rVV10, 5.67 (9.1%) in optB88-vdW and 4.88 (7.8%) in RPBE. So rev-vdW-DF2 missed our pass mark (the same).", "Against 15 barriers of small molecules on Ru, Rh, Ir and NiAl, derived from measurements (three are those of functionals that match molecular beams, one of them RPBE), the mean absolute error was 0.41 eV (46% of the mean size) in rev-vdW-DF2, 0.50 (55%) in r²SCAN+rVV10, 0.35 (39%) in optB88-vdW and 0.16 (18%) in RPBE. On average rev-vdW-DF2 put the 7 from the gas 0.56 eV (77%) too low, the 5 splittings on the surface 0.29 eV (31%) too low and the 3 recombinations 0.28 eV (22%) too high. In rev-vdW-DF2, 29 differences between them of over 0.2 eV (0.87 on average) were 58% off, and 86% had the right sign. So rev-vdW-DF2 missed our pass mark (0.2 eV and 25%, with differences under 50% off and 85% right in sign). RPBE met it. Trends between faces are barely tested. No measured case had a halogen, a precursor or a large ligand, or was on Mo or a silicide.", "Against 9 binding energies of H, O and small molecules on Ru, Rh and Ir, derived from measurements, the mean absolute error was 0.33 eV (29% of the mean size) in rev-vdW-DF2, 0.49 (43%) in r²SCAN+rVV10, 0.33 (29%) in optB88-vdW and 0.29 (25%) in RPBE. In rev-vdW-DF2, all of them were too strong. RPBE's error is mostly that of NH₃ and two alkanes, which it binds too weakly or not at all. In rev-vdW-DF2, 7 differences between them of over 0.2 eV (0.61 on average) were 25% off, and 100% had the right sign. So rev-vdW-DF2 missed our pass mark (0.2 eV and 25%, with differences under 50% off and 85% right in sign). Trends between faces are barely tested. No measured case had a halogen, a precursor or a large ligand, or was on Mo or a compound."], "this_network": {"fragments": 83, "steps": {"with a saddle": 119, "with no saddle on their lowest proposed path": 4, "with an estimated top": 1, "dropped, since a fragment of theirs falls apart by itself": 1}, "layers": 16}, "how_steps_are_given": "Each functional's list is the reaction energy and the barrier (electronic, in eV), and log10 of the rate constant per second at 200, 300 and 400 °C. All are for the bare face, and count from reactants that lie apart, so crowding changes them. A rate is the constant times each reactant's coverage, and a landing's is for one site at its dose's pressure. The bonds and the prefactor are rev-vdW-DF2's, and the prefactor goes with the electronic barrier at 300 °C. The lists of fastest steps rank only scissions, chosen transfers and desorption, and not additions or most other reverse steps, which may be faster.", "cycle": {"simulation": "rev-vdW-DF2's at 350 °C", "outcome": "self-limited growth, off the film's composition, with solid Al2O3 favoured", "its last cycle's balance for each Cu atom, to two figures, without traces but with side reactions, which an endless supply of gas can make huge": "0.97 Cu(acac)2(g) + 990 [Al(CH3)2Cl]2(g) + 670000 Al(CH3)2Cl(g) → 0.068 Cu9Al4(s) + 0.36 CuAl(s) + 1.9 Al(acac)Cl2(g) + 340000 Al(CH3)3(g) + 340000 Al(CH3)Cl2(g) + 20 AlCl3(g) + 10 AlCl(g) + 24 CH3(g)", "route": "One closed route along that cycle's net flows, for one unit of Cu9Al4. Others run beside it, so its net reaction needn't be the balance. On balance this route takes up no H2.", "net": {"reaction": "9 Cu(acac)2(g) + 18 [Al(CH3)2Cl]2(g) → Cu9Al4(s) + 18 Al(acac)Cl2(g) + 14 Al(CH3)3(g) + 30 CH3(g)", "electronic energy, and free energy at 200, 300 and 400 °C with each gas at 1 bar, in eV": {"rev-vdW-DF2": [30.07, 1.96, -3.14, -8.15], "r²SCAN+rVV10": [26.17, -1.94, -7.04, -12.05], "optB88-vdW": [30.19, 2.08, -3.02, -8.03], "RPBE": [25.31, -2.8, -7.9, -12.91]}, "agreement": "The functionals agree on the sign at 300 °C, where they differ by up to 4.88 eV, or 93% of its mean size.", "by_other_methods": {"about": "Enthalpy at 298 K, partly from measurement. The gases and the solid's free atoms are in each method, in Gaussians, with rev-vdW-DF2's vibrations. The atoms condense by their elements' measured enthalpies of sublimation (CRC Handbook, 2000), and a compound forms from its elements in rev-vdW-DF2. It has no spin–orbit coupling, whose lowering of a heavy atom would put deposition further downhill. No rate or simulation uses it. Against the tabulated enthalpies of 12 reductions of gaseous halides and oxides by H₂, the mean absolute error was 0.46 eV (20% of the mean size) in ωB97M-V, 0.55 (23%) in ωB97M(2) and 0.35 (15%) in CCSD(T). So ωB97M-V missed our pass mark (0.5 eV and 15%). On the 26 reactions by which the slabs' methods were checked, the mean absolute error was 0.72 eV (21% of the mean size) in ωB97M-V, 0.85 (25%) in ωB97M(2) and 0.32 (9.4%) in CCSD(T). On the 3 that burn ligands, the mean absolute error was 1.68 eV (2.7% of the mean size) in ωB97M-V, 1.68 (2.7%) in ωB97M(2) and 0.32 (2.1%) in CCSD(T) (on the 1 that gave a value). No scored case had Rh or Ir.", "enthalpy_at_25_°C_eV": {"ωB97M-V": 29.77, "ωB97M(2)": 28.74}}}, "doses": [{"dose": "Cu(acac)2", "sum": "9 Cu(acac)2(g) + 22 Al* → Cu9Al4(s) + 18 Al(acac)*", "steps": [{"step": "Cu(acac)2(g) → Cu(acac)2*", "times": "9", "rev-vdW-DF2": [-4.47, 0.0, 3.7, 3.7, 3.6], "r²SCAN+rVV10": [-4.61, 0.0, 3.7, 3.7, 3.6], "optB88-vdW": [-4.74, 0.0, 3.7, 3.7, 3.6], "RPBE": [-2.16, 0.0, 3.7, 3.7, 3.6]}, {"step": "Cu(acac)2* → Cu(acac)* + acac*, with no saddle by assumption", "times": "9", "note": "Many starts of Cu(acac)2* fell apart as they relaxed on the learned potential PET-MAD, so the simulation lets it split and rejoin with no saddle, beside any path that has one. DFT didn't test that.", "reaction_energy_eV": {"r²SCAN+rVV10": -0.52, "optB88-vdW": -0.38, "RPBE": -0.81}}, {"step": "Cu(acac)* → Cu* + acac*", "times": "9", "note": "Its lowest proposed path had no saddle. Any further barrier is the height of a pose on that path over the lowest one.", "rev-vdW-DF2": [-0.21, 0.0, 13.0, 13.1, 12.9], "r²SCAN+rVV10": [-0.2, 0.0, 13.0, 13.1, 13.0], "optB88-vdW": [-0.21, 0.0, 13.0, 13.1, 13.1], "RPBE": [-0.24, 0.0, 12.7, 12.6, 12.6], "log10_prefactor": 13.1}, {"step": "Al* + acac* → Al(acac)*", "times": "18", "note": "Its top is the highest of several saddles.", "rev-vdW-DF2": [-0.12, 0.63, 6.3, 7.5, 8.3], "r²SCAN+rVV10": [-0.12, 0.85, 3.9, 5.5, 6.6], "optB88-vdW": [-0.15, 0.57, 7.0, 8.0, 8.7], "RPBE": [0.15, 0.74, 5.2, 6.5, 7.5], "bonds_at_the_saddle": "Al–O 2.24 Å", "log10_prefactor": 13.0}, {"step": "Cu* → Cu(s)", "times": "9", "reaction_energy_eV": {"rev-vdW-DF2": 0.0, "r²SCAN+rVV10": 0.02, "optB88-vdW": -0.02, "RPBE": 0.13}}, {"step": "9/4 Cu(s) + Al* → 1/4 Cu9Al4(s)", "times": "4", "reaction_energy_eV": {"rev-vdW-DF2": -0.71, "r²SCAN+rVV10": -0.7, "optB88-vdW": -0.69, "RPBE": -0.72}}]}, {"dose": "Al(CH3)2Cl", "sum": "18 Al(acac)* + 18 [Al(CH3)2Cl]2(g) → 18 Al(acac)Cl2(g) + 14 Al(CH3)3(g) + 22 Al* + 30 CH3(g)", "steps": [{"step": "[Al(CH3)2Cl]2(g) → 2 Al(CH3)2Cl*", "times": "18", "rev-vdW-DF2": [-1.21, 0.0, 4.4, 2.6, 1.0], "r²SCAN+rVV10": [-1.53, 0.0, 4.7, 3.8, 2.2], "optB88-vdW": [-1.27, 0.0, 4.5, 3.0, 1.4], "RPBE": [-0.01, 0.0, -2.3, -3.7, -4.7]}, {"step": "Al(CH3)2Cl* → Al(CH3)2* + Cl*", "times": "36", "rev-vdW-DF2": [0.12, 0.12, 12.7, 12.8, 12.9], "r²SCAN+rVV10": [0.08, 0.08, 13.0, 13.1, 13.1], "optB88-vdW": [0.13, 0.13, 12.6, 12.8, 12.9], "RPBE": [0.06, 0.06, 12.7, 12.8, 12.9], "bonds_at_the_saddle": "Al–Cl 3.29 Å", "log10_prefactor": 13.8}, {"step": "Al(acac)* + Cl* → Al(acac)Cl*", "times": "18", "rev-vdW-DF2": [-0.63, 0.0, 13.0, 13.1, 13.1], "r²SCAN+rVV10": [-0.52, 0.0, 13.0, 13.1, 13.1], "optB88-vdW": [-0.75, 0.0, 13.0, 13.1, 13.1], "RPBE": [-0.46, 0.0, 13.0, 13.1, 13.1], "bonds_at_the_saddle": "Al–Cl 3.06 Å", "log10_prefactor": 13.1}, {"step": "Al(acac)Cl* + Cl* → Al(acac)Cl2*", "times": "18", "note": "Its lowest proposed path had no saddle. Any further barrier is the height of a pose on that path over the lowest one.", "rev-vdW-DF2": [7.5, 8.3, 8.9], "r²SCAN+rVV10": [0.6, 0.6, 6.3, 7.5, 8.3], "optB88-vdW": [0.43, 0.43, 7.8, 8.6, 9.1], "RPBE": [0.48, 0.49, 7.0, 7.9, 8.5], "log10_prefactor": 12.3}, {"step": "Al(acac)Cl2* → Al(acac)Cl2(g)", "times": "18", "rev-vdW-DF2": [1.1, 1.1, 8.0, 10.0, 11.4], "r²SCAN+rVV10": [1.22, 1.22, 6.8, 9.0, 10.5], "optB88-vdW": [1.25, 1.25, 6.4, 8.7, 10.2], "RPBE": [-0.69, 0.0, 13.0, 13.1, 13.1], "log10_prefactor": 19.7}, {"step": "Al(CH3)2* → Al(CH3)* + CH3*", "times": "22", "rev-vdW-DF2": [-0.08, 0.5, 6.3, 7.2, 7.9], "r²SCAN+rVV10": [-0.24, 0.32, 8.2, 8.8, 9.2], "optB88-vdW": [0.03, 0.57, 5.5, 6.6, 7.3], "RPBE": [-0.09, 0.63, 5.0, 6.1, 6.9], "bonds_at_the_saddle": "Al–C 2.56 Å", "log10_prefactor": 11.6}, {"step": "Al(CH3)* → Al* + CH3*", "times": "22", "rev-vdW-DF2": [0.08, 0.76, 3.6, 5.0, 6.0], "r²SCAN+rVV10": [-0.01, 0.9, 2.2, 3.8, 5.0], "optB88-vdW": [0.08, 0.76, 3.7, 5.0, 6.0], "RPBE": [0.22, 0.94, 1.7, 3.4, 4.6], "bonds_at_the_saddle": "Al–C 2.40 Å", "log10_prefactor": 11.7}, {"step": "Al(CH3)2* + CH3* → Al(CH3)3*, with no saddle by assumption", "times": "14", "note": "Many starts of Al(CH3)3* fell apart as they relaxed on the learned potential PET-MAD, so the simulation lets it split and rejoin with no saddle, beside any path that has one. DFT didn't test that.", "reaction_energy_eV": {"rev-vdW-DF2": 0.31, "r²SCAN+rVV10": 0.38, "optB88-vdW": 0.32, "RPBE": 0.43}}, {"step": "Al(CH3)3* → Al(CH3)3(g)", "times": "14", "rev-vdW-DF2": [0.87, 0.87, 8.7, 10.1, 11.1], "r²SCAN+rVV10": [1.08, 1.08, 6.4, 8.3, 9.5], "optB88-vdW": [0.9, 0.9, 8.4, 9.9, 10.9], "RPBE": [0.03, 0.03, 13.0, 13.1, 13.1], "log10_prefactor": 17.8}, {"step": "CH3* → CH3(g)", "times": "30", "rev-vdW-DF2": [2.19, 2.19, -6.5, -2.7, 0.0], "r²SCAN+rVV10": [2.18, 2.18, -6.4, -2.6, 0.1], "optB88-vdW": [2.18, 2.18, -6.4, -2.6, 0.0], "RPBE": [1.79, 1.79, -2.3, 0.8, 2.9], "log10_prefactor": 16.6}]}]}, "competing_reactions": {"fastest_steps_of_each_reactant_and_ligand": {"Cu(acac)2*": [{"step": "Cu(acac)2* → Cu(acac)* + acac*", "note": "Its lowest proposed path had no saddle. Any further barrier is the height of a pose on that path over the lowest one. In DFT further bonds parted beyond its top.", "rev-vdW-DF2": [0.0, 13.0, 13.1, 13.1], "r²SCAN+rVV10": [-0.52, 0.0, 13.0, 13.1, 13.1], "optB88-vdW": [-0.38, 0.0, 13.0, 13.1, 13.1], "RPBE": [-0.81, 0.0, 13.0, 13.1, 13.1], "log10_prefactor": 13.1}, {"step": "Cu(acac)2* → Cu(CH3C(O)CHC(CH2)O)(acac)* + H*", "rev-vdW-DF2": [0.23, 0.77, 5.1, 6.2, 7.0], "r²SCAN+rVV10": [0.02, 0.74, 5.3, 6.4, 7.2], "optB88-vdW": [0.28, 0.79, 4.8, 6.0, 6.9], "RPBE": [0.52, 1.01, 2.4, 4.1, 5.2], "bonds_at_the_saddle": "C–H 1.75 Å", "log10_prefactor": 13.0}, {"step": "Cu(acac)2* + H* → Cu(acac)* + Hacac*", "note": "Its top isn't a converged saddle, but is held where a learned potential's was.", "rev-vdW-DF2": [0.51, -0.8, 1.6, 3.3], "r²SCAN+rVV10": [0.61, 1.5, -2.5, 0.2, 2.1], "optB88-vdW": [0.57, 1.44, -1.8, 0.8, 2.6], "RPBE": [0.54, 1.49, -2.4, 0.3, 2.2], "log10_prefactor": 13.4}, {"step": "Cu(acac)2* → Cu(acac)2(g)", "rev-vdW-DF2": [4.47, 4.47, -28.4, -20.1, -14.4], "r²SCAN+rVV10": [4.61, 4.61, -29.8, -21.4, -15.4], "optB88-vdW": [4.74, 4.74, -31.2, -22.5, -16.4], "RPBE": [2.16, 2.16, -3.7, 0.2, 2.9], "log10_prefactor": 19.2}], "Al(CH3)2Cl*": [{"step": "Al(CH3)2Cl* → Al(CH3)2* + Cl*", "values": "as above"}, {"step": "Al(CH3)2Cl* → Al(CH3)Cl* + CH3*", "rev-vdW-DF2": [0.03, 0.44, 7.8, 8.6, 9.2], "r²SCAN+rVV10": [-0.02, 0.47, 7.6, 8.4, 9.0], "optB88-vdW": [0.07, 7.7, 8.5, 9.1], "RPBE": [0.03, 0.49, 7.3, 8.2, 8.8], "bonds_at_the_saddle": "Al–C 2.74 Å", "log10_prefactor": 12.5}, {"step": "Al(CH3)2Cl* → Al(CH3)2Cl(g)", "rev-vdW-DF2": [1.25, 1.25, 4.3, 6.5, 7.9], "r²SCAN+rVV10": [1.48, 1.48, 1.8, 4.4, 6.2], "optB88-vdW": [1.3, 1.3, 3.8, 6.0, 7.6], "RPBE": [0.47, 0.47, 12.6, 13.1, 13.1], "log10_prefactor": 17.4}], "H2*": [{"step": "H2* → H2(g)", "rev-vdW-DF2": [0.04, 0.04, 11.5, 11.4, 11.4], "r²SCAN+rVV10": [0.04, 0.04, 11.6, 11.5, 11.4], "optB88-vdW": [0.06, 0.06, 11.4, 11.3, 11.3], "RPBE": [-0.01, 0.0, 12.1, 11.9, 11.7], "log10_prefactor": 11.8}, {"step": "H2* → 2 H*", "rev-vdW-DF2": [0.68, 3.5, 4.6, 5.3], "r²SCAN+rVV10": [-0.78, 0.42, 6.2, 6.8, 7.3], "optB88-vdW": [-0.41, 0.79, 2.3, 3.6, 4.5], "RPBE": [-0.34, 0.83, 2.0, 3.3, 4.3], "bonds_at_the_saddle": "H–H 1.23 Å", "log10_prefactor": 10.6}], "acac*": [{"step": "acac* → CH3CCHC(CH3)O* + O*", "rev-vdW-DF2": [-0.79, 0.41, 7.7, 8.3, 8.8], "r²SCAN+rVV10": [-0.97, 0.46, 7.2, 7.9, 8.4], "optB88-vdW": [-0.95, 0.36, 8.2, 8.8, 9.1], "RPBE": [0.22, 1.1, 0.3, 2.3, 3.6], "bonds_at_the_saddle": "C–O 1.94 Å", "log10_prefactor": 12.0}, {"step": "acac* → CH3C(O)CHC(CH2)O* + H*", "rev-vdW-DF2": [0.11, 1.04, 2.7, 4.3, 5.5], "r²SCAN+rVV10": [0.02, 1.05, 2.6, 4.2, 5.4], "optB88-vdW": [0.16, 1.06, 2.5, 4.1, 5.3], "RPBE": [0.54, 1.29, 0.1, 2.1, 3.6], "bonds_at_the_saddle": "C–H 1.70 Å", "log10_prefactor": 13.5}], "CH3*": [{"step": "CH3* → CH2* + H*", "rev-vdW-DF2": [0.57, 1.35, -0.9, 1.4, 3.0], "r²SCAN+rVV10": [0.5, 1.33, -0.6, 1.6, 3.2], "optB88-vdW": [0.6, 1.42, -1.6, 0.8, 2.5], "RPBE": [0.72, 1.47, -2.1, 0.4, 2.2], "bonds_at_the_saddle": "C–H 1.92 Å", "log10_prefactor": 13.3}, {"step": "CH3* → CH3(g)", "values": "as above"}]}, "the_precursor_alone": {"about": "One dose and purge of the precursor on the clean face at 400 °C, in rev-vdW-DF2's simulation.", "gases_given_off_less_taken_up_per_nm2": {"H2(g)": 4.8, "Cu(acac)2(g)": -2.5, "CH3CCH(g)": 0.4, "C2H2(g)": 0.36, "CH3CHCHC(CH3)O(g)": 0.34, "C2H4(g)": 0.0052}, "left_on_each_nm2": {"O*": 5.3, "Al*": 3.0, "CHCC*": 2.9, "Al(acac)*": 2.2, "Cu*": 2.0, "CH3CCHCCH2*": 0.37}, "one_of_its_routes": "CuAl2(s) + Cu(acac)2(g) → 2 Al(acac)* + 2 Cu*", "steps": [{"step": "Cu(acac)2(g) → Cu(acac)2*", "values": "as above"}, {"step": "Cu(acac)2* → Cu(acac)* + acac*, with no saddle by assumption", "values": "as above"}, {"step": "Cu(acac)* → Cu* + acac*", "values": "as above"}, {"step": "1/2 CuAl2(s) → 1/2 Cu(s) + Al*", "times": "2", "reaction_energy_eV": {"rev-vdW-DF2": 0.27, "r²SCAN+rVV10": 0.19, "optB88-vdW": 0.28, "RPBE": 0.27}}, {"step": "Al* + acac* → Al(acac)*", "times": "2", "values": "as above"}, {"step": "Cu(s) → Cu*", "reaction_energy_eV": {"rev-vdW-DF2": 0.0, "r²SCAN+rVV10": -0.02, "optB88-vdW": 0.02, "RPBE": -0.13}}]}, "by_thermodynamics": {"about": "Each reactant's most favourable overall reaction by itself or with the film, whatever its rate, among the calculated solids and this network's gases, by rev-vdW-DF2's free energy at 300 °C.", "Cu(acac)2": {"reaction": "17 CuAl2(s) + Cu(acac)2(g) → 4/3 Al2O3(s) + 10/3 Al4C3(s) + 18 CuAl(s) + 7 H2(g)", "electronic energy, and free energy at 200, 300 and 400 °C with each gas at 1 bar, in eV": {"rev-vdW-DF2": [-17.34, -20.57, -20.88, -21.2], "r²SCAN+rVV10": [-19.8, -23.02, -23.34, -23.66], "optB88-vdW": [-19.95, -23.18, -23.49, -23.81], "RPBE": [-11.14, -14.36, -14.67, -14.99]}, "agreement": "The functionals agree on the sign at 300 °C, where they differ by up to 8.82 eV, or 43% of its mean size."}, "Al(CH3)2Cl": {"reaction": "2 CuAl2(s) + Al(CH3)2Cl(g) → 2/3 Al4C3(s) + 1/3 AlCl3(s) + 2 CuAl(s) + 3 H2(g)", "electronic energy, and free energy at 200, 300 and 400 °C with each gas at 1 bar, in eV": {"rev-vdW-DF2": [-0.31, -1.3, -1.39, -1.5], "r²SCAN+rVV10": [-0.48, -1.47, -1.56, -1.67], "optB88-vdW": [-0.62, -1.61, -1.71, -1.81], "RPBE": [1.03, 0.04, -0.05, -0.16]}, "agreement": "The functionals agree on the sign at 300 °C, where they differ by up to 1.66 eV, or 141% of its mean size."}, "H2": "none"}, "decomposition_in_the_gas": {"method": "Single points in Gaussian bases in our DFT code, on PBE0-D3(BJ) structures, for the single steps that a search with the learned potential OrbMol-v2 found likeliest. Saddles have transition-state theory's rates, and bonds that break without one a ceiling, from rejoining at every collision. The rates are for 10 Pa of the vapour in 100 Pa of N2, and are forward ones alone, so less is lost where the products rejoin. Surfaces, chains and routes of several steps aren't counted, and can be far faster. Against 5 measured rates of silanes' and aluminium alkyls' eliminations at high pressure, the rates were off by a mean factor of 18.1 in ωB97M-V, 19.8 in PBE0-D3(BJ) and 86.0 in r²SCAN-D4. As free-energy barriers, in ωB97M-V, 8 differences between them of over 0.2 eV (0.68 on average) were 29% off, and 100% had the right sign. So ωB97M-V missed our pass mark (tenfold, with differences under 50% off and 85% right in sign). No transition metal's rate was checked, nor the slowing at low pressure. These rates aren't in the simulation.", "Cu(acac)2": {"fastest_at_400_°C": "Cu(acac)2 → Cu(acac) + acac", "log10 of a ceiling on the calculated channels' forward rate per second at 200, 300 and 400 °C": {"ωB97M-V": [-11.2, -6.0, -2.1], "PBE0-D3(BJ)": [-11.6, -6.8, -3.0], "r²SCAN-D4": [-8.2, -4.2, -1.4], "ωB97M(2)": [-9.2, -4.1, -0.4]}}, "Al(CH3)2Cl": {"fastest_at_400_°C": "Al(CH3)2Cl → Al(CH3)Cl + CH3", "doubts": ["Some of these results are doubtful; see the notes after them."], "log10 of a ceiling on the calculated channels' forward rate per second at 200, 300 and 400 °C": {"ωB97M-V": [-21.8, -14.8, -9.9], "PBE0-D3(BJ)": [-19.4, -12.7, -8.2], "r²SCAN-D4": [-18.0, -11.5, -7.2], "ωB97M(2)": [-21.3, -14.4, -9.6], "CCSD(T)": [-20.6, -13.8, -9.1]}, "notes_on_the_results": {"doubts": ["The splitting of Al2(CH3)4Cl2 isn't counted as decomposition. In ωB97M-V, 0.942% of the formula units in 10 Pa are single Al(CH3)2Cl at 100 °C, and 100% at 400 °C. The total lacks their reactions with each other, and the oligomers' own channels."]}}, "H2": {"fastest_at_400_°C": "H2 → 2 H", "log10 of a ceiling on the calculated channels' forward rate per second at 200, 300 and 400 °C": {"ωB97M-V": [-39.8, -31.6, -25.8], "PBE0-D3(BJ)": [-38.0, -30.1, -24.5], "r²SCAN-D4": [-39.4, -31.3, -25.6], "ωB97M(2)": [-39.8, -31.6, -25.8], "CCSD(T)": [-40.2, -31.9, -26.1]}}}}, "simulated_growth": {"about": "Simulated every 25 °C. Growth is the metal's atoms a nm² in the last cycle, and counts from 0.15. It's unlimited, as in chemical vapour deposition, if it's over 30 or if a dose of the precursor by itself still deposits over a quarter as much after 200 to 1,900 s of it, on the shared steps, which lack any traps or routes that this cycle's add. That deposit may then still be changing, by tenfold or more. What one reactant deposits otherwise is named at about that share, and etching is a net loss of the metal. Such rates assume an endless supply of gas. Self-limited growth needn't be saturated, since the cycle may clear the residues that stop a reactant by itself. A window is where growth is self-limited, the metal's share of the deposit is within 9 at.% of the film's, the precursor doesn't go on depositing with its residues, and no foreign solid is named. One is named only if it's favoured at the end of every dose (in unlimited growth, of the precursor's), among the elements and the incomplete set of compounds, nearly all binary, that were calculated. The face also has to hold over one atom a nm² of each of its foreign elements, even if only in whole ligands, so a solid may be favoured within a window too. Of several, the one that gains most for each of its atoms is named, though another may be more stable. Where the cycles swing, and no solid passes that test in all of them, one that passes it in over half of them is named. Wherever growth passed those tests as self-limited, up to five cycles were also run with the precursor's dose 100 times as long, and likewise with that of any co-reactant with Al or Zn. The precursor's part of a deposit is its metal, and that co-reactant's is all the rest. Unless that part was then under 4.5 atoms a nm², or under 7.5 times the usual growth, whole runs followed with the dose 10 and 100 times as long, and one that swings gives its mean. A rise from one length to the next is steep if each usual dose's length adds over 0.15 atoms a nm², and over a quarter of the usual growth. Growth doesn't count as self-limited where that part passes 45 atoms a nm² (80 for the precursor on a metal, with a co-reactant of Si or B, or with one of Al or Zn where the precursor alone deposits under 0.15) with or after a steep rise, even if it then levels off. Where the hundredfold dose gave under 45, but over 13.5 and over 22.5 times the usual growth, a dose 1,000 times as long was run too, which counts only if its own rise is steep. All those runs start from the clean face, which a longer dose can poison sooner, so a rise can be missed. The amounts are given up to 400 °C, and not for the further runs. All four functionals put every checked deposition from a halide, a carbonyl or RuO4 too far uphill, by about half of its enthalpy's mean size, so a lack of growth, or etching, may be false even where they agree.", "doubt": "Any metal from the precursor by itself grows at this compound face's rates, though it would soon cover the face, so such growth may be false. As the precursor lands, a ligand already lets go of much of its hold on the metal, so its binding includes that, and its first barriers aren't those of the whole molecule. Whether a search finds such a form is partly chance, and can make similar precursors' binding differ by over 2 eV. The precursor's carbon has no sink in the model's main runs, so any that stays shuts the face, and limits the growth by assumption. A lack of deposition by the precursor alone, or a window's upper end, is therefore no sign that it's stable. In the other limit, if its carbon can also become graphite with no barrier, which may be too easy, the precursor alone still stops up to 650 °C in rev-vdW-DF2. Other residues, or fragments that don't reach bare C, can still shut the face, so that is no sign of stability either. Growth counts as self-limited at 650 °C in optB88-vdW; 325 °C in RPBE, but may not be saturated, since at up to 100 K less the deposit rises steeply with a longer dose. At 225 °C in r²SCAN+rVV10; 375 °C in RPBE the cycles don't settle, but swing, and their mean is given. Such swings need the model's uniform layer, and may not be real. Near or below the simulated amounts of Cu* and O*, DFT's layers rebuild the face or react, so their saturation is unsure, and a real face may go on reacting.", "rev-vdW-DF2": {"outcomes": {"50 to 100 °C": "no growth of CuAl2, with solid Al2O3 favoured", "125 to 275 °C": "no growth of CuAl2, with solid C favoured", "300 °C": "self-limited growth, off the film's composition, with solid C favoured", "325 to 350 °C": "self-limited growth, off the film's composition, with solid Al2O3 favoured", "375 °C": "no growth of CuAl2, with solid Al2O3 favoured", "400 to 525 °C": "self-limited growth, off the film's composition, with solid Al2O3 favoured", "550 to 600 °C": "growth, off the film's composition, with solid Al2O3 favoured; the deposit rises steeply with a longer dose of Al(CH3)2Cl, to several layers", "625 to 650 °C": "unlimited growth, off the film's composition, with solid C favoured"}, "°C": [100, 150, 200, 250, 300, 350, 400], "Cu in a cycle": [0, 0, 0.026, 0.03, 0.19, 0.18, 0.16], "Al in a cycle": [-0.0077, -0.038, -0.013, 0.01, 0.083, 0.12, 0.11], "Cu from the precursor alone, with no sink for its carbon": [0, 0, 0, 0, 0, 0, 0], "Cu from the precursor alone, if its residues can form solids, and its carbon graphite, with no barrier": [0, 0, 0, 0, 0.0072, 0.017, 0], "still_changing_in_the_last_cycle": "200 to 225 and 300 to 400 °C", "where_the_film_loses_almost_only_Al,_which_can't_last": "125 to 150 °C", "earlier_cycles_that_did_grow_where_the_last_doesn't,_if_ten_or_more": {"200 °C": 10, "225 °C": 11, "275 °C": 17, "375 °C": 71}, "where_the_layer_swings_from_cycle_to_cycle_so_that_the_last_ones'_mean_is_given": "600 °C", "C left in broken ligands by its first dose": [11, 11, 11, 11, 11, 11, 10], "at_275_°C_where_the_cycles_give_no_growth": {"left_on_each_nm2": {"O*": 7.2, "Cu*": 6.4, "Cl*": 2.8, "CH3CCHCCH2*": 1.7}, "most_limiting_step": "CH3* → CH3(g), in the dose and purge of Al(CH3)2Cl. Its barrier on the bare face is 2.19 eV. Made ten times faster both ways, it raises the growth a few cycles later from 0.12 to 0.36, the most of 23 tried that pile up no residue. Over the last 20 of 200 more cycles the mean growth is 0.35 with that haste, and 0.12 without."}}, "r²SCAN+rVV10": {"outcomes": {"50 to 125 °C": "no growth of CuAl2, with solid Al2O3 favoured", "150 °C": "no growth of CuAl2, with solid Al2O3 favoured; the co-reactant by itself, from the clean face, goes on depositing its own metal", "175 to 225 °C": "no growth of CuAl2, with solid C favoured; the co-reactant by itself, from the clean face, goes on depositing its own metal", "250 to 275 °C": "growth, off the film's composition, with solid C favoured; the co-reactant by itself, from the clean face, goes on depositing its own metal", "300 °C": "growth, with solid Al2O3 favoured; the co-reactant by itself, from the clean face, goes on depositing its own metal", "325 to 350 °C": "growth, off the film's composition, with solid Al2O3 favoured; the co-reactant by itself, from the clean face, goes on depositing its own metal", "375 to 450 °C": "the cycles deposit an excess of the co-reactant's metal, with solid Al2O3 favoured; the co-reactant by itself, from the clean face, goes on depositing its own metal", "475 to 650 °C": "the cycles deposit an excess of the co-reactant's metal, off the film's composition, with solid Al2O3 favoured; the co-reactant by itself, from the clean face, goes on depositing its own metal"}, "°C": [100, 150, 200, 250, 300, 350, 400], "Cu in a cycle": [0, 0, 0.0066, 0.43, 1.4, 0.34, 0.11], "Al in a cycle": [0, 0, 0, 0.19, 2.1, 27, 220], "Cu from the precursor alone, with no sink for its carbon": [0, 0, 0, 0, 0, 0, 0], "Cu from the precursor alone, if its residues can form solids, and its carbon graphite, with no barrier": [0, 0, 0, 0, 0, 0.0082, 0], "atoms from Al(CH3)2Cl alone, in one dose after a long exposure of the clean face": [0, 0.28, 6.5, 82, 590, 3100, 12000], "still_changing_in_the_last_cycle": "75, 200, 350 to 475 and 525 °C", "where_the_layer_swings_from_cycle_to_cycle_so_that_the_last_ones'_mean_is_given": "225 °C", "C left in broken ligands by its first dose": [10, 10, 11, 11, 11, 11, 11], "at_225_°C_where_the_cycles_give_no_growth": {"left_on_each_nm2": {"Cu*": 6.2, "O*": 4.6, "Cl*": 3.6, "CH3CCHCCH2*": 2.3}}}, "optB88-vdW": {"outcomes": {"50 to 100 °C": "no growth of CuAl2, with solid Al2O3 favoured", "125 to 300 °C": "no growth of CuAl2, with solid C favoured", "325 to 475 °C": "no growth of CuAl2, with solid Al2O3 favoured", "500 to 575 °C": "self-limited growth, off the film's composition, with solid Al2O3 favoured", "600 to 625 °C": "growth, off the film's composition, with solid Al2O3 favoured; the deposit rises steeply with a longer dose of Al(CH3)2Cl, to several layers", "650 °C": "self-limited growth, off the film's composition, with solid Al2O3 favoured"}, "°C": [100, 150, 200, 250, 300, 350, 400], "Cu in a cycle": [0, 0, 0.011, 0.021, 0.095, 0, 0], "Al in a cycle": [0, 0, 0, -0.0096, 0.037, 0, 0], "Cu from the precursor alone, with no sink for its carbon": [0, 0, 0, 0, 0, 0, 0], "Cu from the precursor alone, if its residues can form solids, and its carbon graphite, with no barrier": [0, 0, 0, 0, 0.0073, 0.016, 0], "still_changing_in_the_last_cycle": "200 to 225 and 300 to 325 °C", "earlier_cycles_that_did_grow_where_the_last_doesn't,_if_ten_or_more": {"225 °C": 11, "250 °C": 10, "275 °C": 13, "300 °C": 17, "325 °C": 39, "350 °C": 17, "375 °C": 12, "400 °C": 10}, "where_the_layer_swings_from_cycle_to_cycle_so_that_the_last_ones'_mean_is_given": "625 °C", "C left in broken ligands by its first dose": [11, 11, 11, 11, 11, 11, 8.5], "at_400_°C_where_the_cycles_give_no_growth": {"left_on_each_nm2": {"O*": 15, "Cu*": 6.4}, "most_limiting_step": "Cu(acac)2* → Cu(acac)* + acac*, in the dose and purge of Cu(acac)2. Its barrier on the bare face is 0.00 eV. Made ten times faster both ways, it raises the growth a few cycles later from 0.0012 to 0.0052, the most of 21 tried that pile up no residue. Over the last 20 of 200 more cycles the mean growth is 0.0016 with that haste, and 0.00064 without."}}, "RPBE": {"outcomes": {"50 to 225 °C": "no growth of CuAl2, with solid C favoured", "250 to 275 °C": "self-limited growth, off the film's composition, with solid C favoured", "300 °C": "growth, off the film's composition, with solid C favoured; the deposit rises steeply with a longer dose of Al(CH3)2Cl, to several layers", "325 °C": "self-limited growth, with solid C favoured", "350 to 375 °C": "growth, off the film's composition, with solid Al2O3 favoured; the co-reactant by itself, from the clean face, goes on depositing its own metal", "400 °C": "no growth of CuAl2, with solid Al2O3 favoured; the co-reactant by itself, from the clean face, goes on depositing its own metal", "425 °C": "the cycles deposit an excess of the co-reactant's metal, with solid Al2O3 favoured; the co-reactant by itself, from the clean face, goes on depositing its own metal", "450 to 475 °C": "the cycles deposit an excess of the co-reactant's metal, off the film's composition, with solid Al2O3 favoured; the co-reactant by itself, from the clean face, goes on depositing its own metal", "500 to 525 °C": "growth, with solid Al2O3 favoured; the co-reactant by itself, from the clean face, goes on depositing its own metal", "550 to 575 °C": "growth, off the film's composition, with solid Al2O3 favoured; the co-reactant by itself, from the clean face, goes on depositing its own metal", "600 °C": "growth, off the film's composition; the co-reactant by itself, from the clean face, goes on depositing its own metal", "625 °C": "growth; the co-reactant by itself, from the clean face, goes on depositing its own metal", "650 °C": "growth; the deposit rises steeply with a longer dose of Al(CH3)2Cl, to several layers"}, "°C": [100, 150, 200, 250, 300, 350, 400], "Cu in a cycle": [0.0056, 0, 0.038, 0.26, 1.2, 1.2, 0.096], "Al in a cycle": [0, 0, 0.017, 0.12, 1.3, 6.7, 0.31], "Cu from the precursor alone, with no sink for its carbon": [0, 0, 0, 0, 0, 0.011, 0.011], "Cu from the precursor alone, if its residues can form solids, and its carbon graphite, with no barrier": [0, 0, 0, 0, 0, 0.016, 0.013], "atoms from Al(CH3)2Cl alone, in one dose after a long exposure of the clean face": [0, 0, 0, 0.0053, 0, 7.7, 80], "atoms a nm² in a cycle with longer doses of Al(CH3)2Cl": {"275 °C, where a longer dose's amounts are still changing": {"times as long": [1, 10, 100], "Cu": [0.79, 0, 0.21], "Al": [0.43, 3.1, 7.7]}, "300 °C, where a longer dose's amounts are still changing": {"times as long": [1, 10, 100], "Cu": [1.2, 1.2, 1.2], "Al": [1.3, 6.4, 58]}}, "still_changing_in_the_last_cycle": "75 to 100 and 400 °C", "earlier_cycles_that_did_grow_where_the_last_doesn't,_if_ten_or_more": {"75 °C": 14, "100 °C": 11, "225 °C": 20, "400 °C": 52}, "where_the_layer_swings_from_cycle_to_cycle_so_that_the_last_ones'_mean_is_given": "375 °C", "C left in broken ligands by its first dose": [3.1, 11, 11, 11, 11, 11, 11], "at_225_°C_where_the_cycles_give_no_growth": {"left_on_each_nm2": {"Cu*": 6.4, "O*": 4.4, "CH3CCHCCH2*": 2.2}, "most_limiting_step": "CH3* → CH3(g), in the dose and purge of Al(CH3)2Cl. Its barrier on the bare face is 1.79 eV. Made ten times faster both ways, it raises the growth a few cycles later from 0.14 to 0.35, the most of 16 tried that pile up no residue. Over the last 20 of 200 more cycles the mean growth is 0.44 with that haste, and 0.14 without."}}, "rev-vdW-DF2, if every adsorbate crowds every other": {"50 to 200 °C": "no growth of CuAl2, with solid Al2O3 favoured", "225 to 325 °C": "no growth of CuAl2, with solid C favoured", "350 °C": "no growth of CuAl2, with solid Al2O3 favoured", "375 to 425 °C": "no growth of CuAl2, with solid C favoured", "450 to 650 °C": "no growth of CuAl2, with solid Al2O3 favoured"}, "rev-vdW-DF2, if a metal atom can join or leave the film with one halogen, as at a kink": {"50 to 100 °C": "no growth of CuAl2, with solid Al2O3 favoured", "125 to 275 °C": "no growth of CuAl2, with solid C favoured", "300 °C": "self-limited growth, off the film's composition, with solid C favoured", "325 to 350 °C": "self-limited growth, off the film's composition, with solid Al2O3 favoured", "375 °C": "no growth of CuAl2, with solid Al2O3 favoured", "400 to 525 °C": "self-limited growth, off the film's composition, with solid Al2O3 favoured", "550 to 600 °C": "growth, off the film's composition, with solid Al2O3 favoured; the deposit rises steeply with a longer dose of Al(CH3)2Cl, to several layers", "625 to 650 °C": "unlimited growth, off the film's composition, with solid C favoured"}}, "one_simulated_cycle": {"about": "Cycle 100 of rev-vdW-DF2's simulation at 350 °C, on each nm². Only the largest amounts are given.", "doses": [{"dose": "Cu(acac)2", "gases_given_off_less_taken_up": {"Cu(acac)2(g)": -0.17}, "left_after_its_purge": {"O*": 15, "Cu*": 3.3, "Al*": 2.0, "Al(acac)*": 0.34}, "change_in_solids": {"CuAl(s)": -0.52, "Cu9Al4(s)": 0.065}}, {"dose": "Al(CH3)2Cl", "gases_given_off_less_taken_up": {"Al(CH3)2Cl(g)": -120000, "Al(CH3)3(g)": 59000, "Al(CH3)Cl2(g)": 59000, "[Al(CH3)2Cl]2(g)": -180, "CH3(g)": 4.3, "AlCl3(g)": 3.6, "AlCl(g)": 1.8}, "left_after_its_purge": {"O*": 15, "Cu*": 3.2, "Al*": 2.1}, "change_in_solids": {"CuAl(s)": 0.58, "Cu9Al4(s)": -0.052}}, {"dose": "H2", "gases_given_off_less_taken_up": {}, "left_after_its_purge": {"O*": 15, "Cu*": 3.2, "Al*": 2.1}, "change_in_solids": {}}]}, "simulated_window_up_to_400_°C": {"rev-vdW-DF2": "none", "r²SCAN+rVV10": "none", "optB88-vdW": "none", "RPBE": "none", "agreement": "No functional has one.", "rev-vdW-DF2, if every adsorbate crowds every other": "none", "rev-vdW-DF2, if a metal atom can join or leave the film with one halogen, as at a kink": "none", "self-limited growth, without the window's other conditions": {"rev-vdW-DF2": "300 to 350 and 400 °C", "r²SCAN+rVV10": "none", "optB88-vdW": "none", "RPBE": "250 to 275 and 325 °C"}}}